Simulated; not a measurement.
{"formula": "Mg5TiO4(BO3)2", "space_group": "Pmc2_1", "property": "relaxed structure and formation energy", "method": {"name": "r²SCAN", "program": "dft", "known_error": "On oxides and halides in our tests, it missed measured formation enthalpies by 0.07 eV per atom and volumes by 1% on average. Its competing phases and elements may have used any of our builds. Put on one zero, their energies agreed within 0.13 meV per atom in nine of ten, but about one magnetic run in fifty ended in another state."}, "notes": ["A learned potential took the relaxation's first steps, and DFT finished it. No distortion of lower symmetry was looked for, except any that an order of spins or orbitals brings, so the crystal may be unstable against one.", "The hull is built from a list of measured and predicted phases of these elements, in the same method. Most of those were relaxed by a learned potential and then loosely by DFT, which in a few left the potential's cell as it was.", "In our tests the cohesive energies of 22 transition metals missed by 0.4 eV per atom on average, and a compound carries its elements' errors in proportion.", "A label such as Mg1 counts that element's sites, in the structure's order.", "Our list of phases has no other structure of this formula, so none was compared.", "The relaxed crystal is itself among the listed phases, one from the Materials Project."], "values": {"formation_energy_eV_per_atom": -2.935, "energy_above_hull_meV_per_atom": 57, "cohesive_energy_eV_per_atom": 5.94, "band_gap_eV": 0.87, "gap_is_direct": false, "least_direct_gap_eV": 1.04, "density_g_per_cm3": 3.38, "volume_Å3_per_atom": 9.58, "magnetic_order": "none", "dimensions_of_bonding": 3, "is_polar": true, "nearest_neighbours_Å": {"B–O": 1.35, "Mg–O": 1.86, "Ti–O": 1.94}, "neighbours": {"Mg1, Mg2 and Mg5": "6 O at 1.86 to 2.27 Å [MgO₆ octahedron, uneven bonds, angles 76 to 103°]", "Mg3 and Mg4": "6 O at 1.97 to 2.17 Å [MgO₆ octahedron, angles 82 to 101°]", "Ti": "6 O (2 at 1.94, 3 at 2.01 and 1 at 2.07 Å) [TiO₆ octahedron, angles 80 to 102°]", "B1 and B2": "3 O at 1.35 to 1.41 Å", "O1": "5 Mg (2 at 1.95, 1 at 1.97 and 2 at 2.13 Å)", "O2": "4 Mg (1 at 1.86, 1 at 1.90 and 2 at 1.98 Å)", "O3": "2 Ti at 1.94 Å and 2 Mg at 2.12 and 2.18 Å", "O4": "2 Ti at 2.01 Å and 3 Mg (1 at 2.15 and 2 at 2.26 Å)", "O5, O6, O7 and O8": "1 B at 1.35 to 1.40 Å and 3 Mg at 2.04 to 2.17 Å", "O9 and O10": "1 B at 1.41 Å, 1 Ti at 2.01 to 2.07 Å and 2 Mg at 2.23 to 2.27 Å"}, "shortest_distances_of_other_pairs_Å": {"Mg–Mg": 2.7, "Mg–Ti": 2.98, "Ti–Ti": 3.01}, "lowest_mixture_of_other_formulas": [{"formula": "Mg3(BO3)2", "space_group": "Pnnm", "share_of_atoms": 0.611, "formation_energy_eV_per_atom": -2.884, "structure_is_from": "the Materials Project"}, {"formula": "MgTiO3", "space_group": "R-3", "share_of_atoms": 0.278, "formation_energy_eV_per_atom": -3.241, "structure_is_from": "the Materials Project"}, {"formula": "MgO", "space_group": "Fm-3m", "share_of_atoms": 0.111, "formation_energy_eV_per_atom": -2.973, "structure_is_from": "the Materials Project"}], "energy_above_that_mixture_meV_per_atom": 57}, "structure": {"cell": {"a": 3.012, "b": 9.283, "c": 12.334}, "sites": [["Mg", "2a", 0, 0.2346, 0], ["Mg", "2a", 0, 0.239, 0.2764], ["Mg", "2a", 0, 0.2367, 0.5671], ["Mg", "2b", 0.5, 0.018, 0.1629], ["Mg", "2b", 0.5, 0.2302, 0.7763], ["Ti", "2b", 0.5, 0.4915, 0.3969], ["B", "2b", 0.5, 0.0287, 0.4206], ["B", "2b", 0.5, 0.4836, 0.1412], ["O", "2a", 0, 0.133, 0.7068], ["O", "2a", 0, 0.1525, 0.1371], ["O", "2a", 0, 0.3658, 0.4251], ["O", "2a", 0, 0.3738, 0.8602], ["O", "2b", 0.5, 0.1066, 0.326], ["O", "2b", 0.5, 0.1029, 0.5169], ["O", "2b", 0.5, 0.1221, 0.9218], ["O", "2b", 0.5, 0.371, 0.638], ["O", "2b", 0.5, 0.4085, 0.0417], ["O", "2b", 0.5, 0.4101, 0.2409]], "relaxed_in": "r²SCAN", "before_relaxation": {"source": "a calculated one from the Materials Project", "space_group": "Pmc2_1", "cell": {"a": 3.047, "b": 9.39, "c": 12.468}, "sites": [["Mg", "2a", 0, 0.2344, 0], ["Mg", "2a", 0, 0.2352, 0.2748], ["Mg", "2a", 0, 0.239, 0.5644], ["Mg", "2b", 0.5, 0.0144, 0.1615], ["Mg", "2b", 0.5, 0.2348, 0.7746], ["Ti", "2b", 0.5, 0.4901, 0.3947], ["B", "2b", 0.5, 0.0268, 0.4192], ["B", "2b", 0.5, 0.4791, 0.139], ["O", "2a", 0, 0.1387, 0.7045], ["O", "2a", 0, 0.148, 0.1359], ["O", "2a", 0, 0.3649, 0.4231], ["O", "2a", 0, 0.3769, 0.8576], ["O", "2b", 0.5, 0.1025, 0.3243], ["O", "2b", 0.5, 0.1026, 0.5144], ["O", "2b", 0.5, 0.1236, 0.9205], ["O", "2b", 0.5, 0.3764, 0.6357], ["O", "2b", 0.5, 0.4047, 0.0395], ["O", "2b", 0.5, 0.4057, 0.2386]]}}, "notes_on_the_results": {"notes": ["Through its 6 O, each Mg shares edges with 4 to 7 Mg and 0 to 2 Ti, and corners with 1 to 4 Mg (Mg–O–Mg 113 to 164°), 0 to 2 Ti and 2 to 4 B. Through its 6 O, Ti shares edges with 5 Mg and 2 Ti, and corners with 4 Mg and 2 B. Through its 3 O, B1 shares corners with 9 Mg. Through its 3 O, B2 shares corners with 7 Mg and 2 Ti.", "The formation energy is relative to hcp Mg, ω-Ti (lower in r²SCAN than its usual form), α-rhombohedral B and O₂ molecules.", "No lower state came from starting with parallel or opposed spins.", "The band gap is indirect, from the zone-boundary point k = (0, 0.5, 0) to the zone-boundary point k = (0.5, 0.5, 0). The least direct gap lies at Γ. Here k is in the reciprocal axes of the conventional cell.", "At its size, the gap in r²SCAN is typically 20 to 40% too narrow, by our tests, and can be under half the real one."]}, "run_times": {"relaxation_and_ground_state": ["The learned potential PET-MAD, first guess at the structure, which DFT may not use (36 atoms): 15 s on 4 vCPUs (AMD EPYC).", "r²SCAN single point, 2 runs (36 atoms): 16 s (32 k-points, light settings) and 40 s (28 k-points, spin-polarised) on 4 vCPUs (AMD EPYC).", "r²SCAN single point, 4 runs: from 13 s (36 atoms, 32 k-points, spin-polarised, light settings) to 19 s (36 atoms, 108 k-points) on 16 vCPUs (AMD EPYC), summing to 69 s.", "r²SCAN relaxation (36 atoms, 60 k-points, 5 steps): 18 s on 16 vCPUs (AMD EPYC).", "r²SCAN single point with band energies, 2 runs (36 atoms, 72 k-points): 18 s (bands at 22 k-points) and 38 s (bands at 99 k-points) on 16 vCPUs (AMD EPYC).", "Together these used 43 vCPU-minutes."]}}